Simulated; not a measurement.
{"formula": "AgCoO2", "space_group": "P6_3/mmc", "property": "point defect", "of": {"defect": "Li on Ag's site", "site": ["Ag", "2a", 0, 0, 0]}, "method": {"name": "r²SCAN supercell at one k-point, searched from several starting structures in PBEsol, corrected for its size, and set against HSE06's band edges", "program": "VASP 6.6.1, with our DFT code for the band edges and the permittivity, and pydefect 0.10.1 for the correction"}, "notes": ["O₂ is taken as no richer than at 1000 K and 1 bar, and all else is at 0 K.", "The remaining notes are on the crystal's structure and ground state.", "r²SCAN puts Cu's and Ag's filled d levels too high, so such a compound's gap is typically 0.8 to 1.5 eV too narrow, and can close."], "values": {"host_band_gap_eV": 2.76, "stable_charges": [0], "transition_levels": [], "formation_energy_with_fermi_level_at_valence_band_top_eV": {"0": 1.32}, "formation_energy_with_fermi_level_in_mid_gap_eV": 1.32, "growth_for_these_energies": {"favours_the_defect": "most", "chemical_potentials_from_elements_at_0_K_eV": {"Li": -3.02, "Ag": 0.0}, "in_equilibrium_with": ["solid LiCoO₂ from the Materials Project"]}}, "structure": {"cell": {"a": 2.859, "c": 24.565}, "sites": [["Ag", "2a", 0, 0, 0], ["Ag", "2c", "1/3", "2/3", 0.25], ["Co", "4f", "1/3", "2/3", 0.625], ["O", "4e", 0, 0, 0.0861], ["O", "4f", "1/3", "2/3", 0.1639]], "relaxed_in": "r²SCAN", "starting_structure": "a calculated one from the Materials Project"}, "ground_state": {"method": "r²SCAN", "program": "our DFT code", "energy_above_hull_meV_per_atom": 0, "magnetic_order": "none"}, "notes_on_the_results": {"notes": ["Charges from +2 to −2 were calculated, in a supercell of 144 atoms whose images lie 8.6 Å apart. There, at one mean-value k-point, away from Γ, VASP relaxed 13 defect structures with PBEsol, and then, with r²SCAN, the best at each charge that the defect held. A relaxation stops, often at its first step in the second functional, once it is predicted to gain under 4 meV more in the first or 8 meV in the second, and that gain is counted. One that runs out of steps may have up to 50 meV left. The size correction (after Kumagai and Oba) uses a static permittivity of 11.2 to 13.1 by axis. Of two sites it is on the one that is lowest at a charge of 0, by 0.00 eV in PBEsol. Its other charges were started only there, and on another site its levels may differ.", "Aligned by the mean electrostatic potential, HSE06's valence-band top lies 1.18 eV below r²SCAN's, and its conduction-band bottom 0.53 eV above r²SCAN's, whose gap is 1.04 eV with the supercell's settings. Unless it is said below, a deep level stays put while those edges move, so its depth changes by that edge's shift.", "The defect is neutral at every Fermi level, with no level in the gap.", "At a charge of 0, it has 2 O at 2.03 Å, where Ag had 2 O at 2.12 Å.", "An electron that might trap itself beside it wasn't sought. Only the nearest neighbours are listed, so longer bonds may be left out. The host's Co may turn high-spin beside a defect, which wasn't sought, so lower states may have been missed. HSE06 may make the gap of a non-magnetic compound of Co far too wide, as it does pyrite's by over 1 eV, so levels may lie nearer one edge or both than is given. The edges' error also passes into the formation energies of charged states, and of those with a shallow or localised carrier."], "on_the_method": {"known_error": "This sort of defect wasn't checked systematically, but donors' levels deeper than 0.1 eV were 0.4 eV from measured ones on average, and anion vacancies' 0.6 eV; formation energies were 0.5 eV off for Schottky and Frenkel pairs, nearly all in halides, and a like calculation of neutral oxygen vacancies was 0.8 eV off."}}, "run_times": {"this_property": ["Our DFT code, r²SCAN single point (16 atoms, 64 k-points): 5 s on 4 vCPUs (AMD EPYC).", "Our DFT code, HSE06 single point with band energies (16 atoms, 200 k-points, bands at 4 k-points): 2.2 min on 16 vCPUs (Intel Xeon).", "Our DFT code, r²SCAN single point with band energies (16 atoms, 200 k-points, bands at 4 k-points): 9 s on 4 vCPUs (AMD EPYC).", "Our DFT code, r²SCAN DFPT Γ-point phonons, permittivity and Born charges with their ground state (16 atoms, 242 k-points, further k-points of its own for the field's response): 3.3 min on 16 vCPUs (Intel Xeon).", "pydefect, finite-size charge corrections, 10 runs: 2 s each on 4 vCPUs (AMD EPYC), summing to 20 s.", "Its runs, timed or not, include those on the perfect crystal, and any on an element, but not those behind its hull of competing phases."]}}